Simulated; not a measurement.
{"formula": "RbKGeSeS2", "space_group": "C2/m", "property": "spin–orbit splittings at the band edges", "method": {"name": "r²SCAN with spin–orbit coupling", "program": "dft", "known_error": "In our tests on 11 semiconductors with no atom heavier than tellurium, r²SCAN's split-off energies were typically 5% under the measured ones (in Carrier and Wei, arXiv:cond-mat/0403409), while its gaps are usually too narrow, and its spin splittings have had only one test against measurement (Sakano et al., arXiv:1205.3005)."}, "notes": ["The bands, and so the gap, were made self-consistent with spin–orbit coupling, with no atom moved.", "The crystal has an inversion, which with time reversal keeps every level twofold, so no band's spins are split.", "Coordinates of k are in the reciprocal axes of the conventional cell.", "The remaining notes are on the crystal's structure and ground state.", "The gap in r²SCAN+rVV10 is typically 20 to 30% too narrow, by our tests."], "values": {"r²SCAN_gap_without_the_coupling_eV": 2.2, "r²SCAN_gap_with_the_coupling_eV": 2.19, "valence_top_at": "zone-boundary point k = (1, 0, 0)", "conduction_bottom_at": "zone-boundary point k = (1, 0, −0.5)", "valence_spin_splitting_meV": 0, "valence_spin_splitting_coefficient_α_eV_Å": 0, "conduction_spin_splitting_meV": 0, "conduction_spin_splitting_coefficient_α_eV_Å": 0}, "structure": {"cell": {"a": 13.35, "b": 6.808, "c": 9.718, "beta": 126.37}, "sites": [["Rb", "4i", 0.207, 0, 0.8313], ["K", "4i", 0.4206, 0, 0.6338], ["Ge", "4i", 0.1224, 0, 0.1874], ["Se", "4i", 0.1136, 0, 0.4159], ["S", "4g", 0, 0.2473, 0], ["S", "4i", 0.3026, 0, 0.2361]], "relaxed_in": "r²SCAN+rVV10", "starting_structure": "a calculated one from the Open Quantum Materials Database"}, "ground_state": {"method": "r²SCAN+rVV10", "program": "dft", "energy_above_hull_meV_per_atom": 0, "magnetic_order": "none"}, "notes_on_the_results": {"notes": ["Without the coupling, neither edge is a threefold level that lies clear of the other bands, so no split-off energy is given."]}, "run_times": {"this_property": ["r²SCAN single point, 2 runs (12 atoms): 8 s (36 k-points) and 14 s (120 k-points) on 4 vCPUs (AMD EPYC).", "r²SCAN single point with band energies (12 atoms, 36 k-points, bands at 62 k-points): 11 s on 16 vCPUs (Intel Xeon).", "r²SCAN single point with band energies, 2 runs (12 atoms, 36 k-points): 8 s (bands at 11 k-points) and 19 s (bands at 10 k-points) on 4 vCPUs.", "r²SCAN+SOC single point with band energies (12 atoms, 36 k-points, with a search for the band edges over many further k-points): 15 s on 16 vCPUs (Intel Xeon).", "Together these used 10 vCPU-minutes."]}}